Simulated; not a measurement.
{"formula": "AgInTe2", "space_group": "I-42d", "property": "second-order optical susceptibility", "method": {"name": "r²SCAN perturbation theory to third order, for the electrons at low frequency with the ions held, on the structure from r²SCAN+rVV10", "program": "The DFT code, with our own scripts for the figures over directions", "known_error": "The error of these figures isn't known, since our tests against measurement counted no such run."}, "notes": ["The response has local fields but no excitons, and keeps r²SCAN's own gap, which is about 0.6 eV on its k-mesh, though a mesh can miss the band edges.", "A direction in square brackets is a lattice vector's.", "The values leave out spin–orbit coupling.", "The remaining notes are on the crystal's structure and ground state.", "r²SCAN+rVV10 puts Cu's and Ag's filled d levels too high, so such a compound's gap is typically 0.6 to 1.1 eV too narrow, and can close.", "With spin–orbit coupling a gap in r²SCAN+rVV10 is usually too narrow, so it needn't be nearer the real one than the gap without."], "caution": "Some of these results are doubtful; see the notes after them.", "values": {"powder_d_pm_per_V": null, "largest_d_with_pump_and_harmonic_polarised_alike_pm_per_V": null}, "structure": {"cell": {"a": 6.481, "c": 12.74}, "sites": [["Ag", "4a", 0, 0, 0], ["In", "4b", 0, 0, 0.5], ["Te", "8d", 0.2459, 0.25, 0.125]], "relaxed_in": "r²SCAN+rVV10", "starting_structure": "a measured one from the Crystallography Open Database"}, "ground_state": {"method": "r²SCAN+rVV10", "program": "dft", "energy_above_hull_meV_per_atom": 0, "magnetic_order": "none"}, "notes_on_the_results": {"notes": ["This run failed a check, so its figures are only in these notes, as calculated, and aren't given as values. In r²SCAN+rVV10 the least direct gap is only 0.56 eV, which is too small for us to rely on a response of third order. The program's own bound on the numerical error of its third-order response, in r²SCAN, stayed over a quarter of the largest entry on the meshes that were tried.", "d = χ⁽²⁾/2 in pm/V, with x, y and z along a, b and c: d₁₄ = +179, and symmetry gives the rest.", "Kurtz and Perry's root mean square over orientations, as for a powder, is 152 pm/V. With the pump and its harmonic polarised alike, d reaches 207 pm/V, along [221].", "The electrons' refractive index at low frequency is 3.118 for light polarised across c and 3.099 along it. Miller's ratio, the powder's d over the cube of the mean susceptibility of 8.68, is 0.231 pm/V.", "The k-points, the basis and the real-space grids leave an error of up to about 100% of the largest entry of χ⁽²⁾. That is the program's own bound, whose part from the k-points was 2 to 25 times the true error in our tests."]}, "run_times": {"this_property": ["r²SCAN DFPT Raman tensors and χ⁽²⁾ with their ground state, 2 runs (8 atoms, 8×8×8 k-mesh for the field's response in a reduced basis): 14 min (4×4×4 k-mesh) and 26 min (5×5×5 k-mesh) on 16 vCPUs (AMD EPYC)."]}}